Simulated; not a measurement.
{"formula": "Ca4PrO(BO3)3", "space_group": "Cm", "property": "Pockels effect", "method": {"name": "r²SCAN perturbation theory for χ⁽²⁾, the Raman tensors, the Born charges and the vibrations at Γ, in a clamped cell at 0 K and at low optical frequency", "program": "Our DFT code, with our own scripts for combining those by Veithen, Gonze and Ghosez's formula", "known_error": "In our tests of χ⁽²⁾, from which the electrons' part follows, on 17 crystals with gaps over 1.5 eV in r²SCAN, a main entry was typically 15% from the one measured with infrared light and at worst 3 times it, in NaNO₂, and small entries were far rougher."}, "notes": ["The electrons' response keeps r²SCAN's own gap, which is about 5.0 eV on its k-mesh, though a mesh can miss the band edges. The electrons' part of r doesn't rest on the vibrations, and is given for its own best directions.", "Here x lies along a, and z is normal to a and b.", "The tests that give the known error had no compound of Pr.", "The remaining notes are on the crystal's structure and ground state.", "Pr is calculated as trivalent, with its 4f electrons held in the core, so their moment and levels are left out. Its PAW file is pslibrary's, regenerated with an added f projector that was set by agreement with VASP.", "Pr's filled 4f level can really lie above the anions' bands, and narrow the gap greatly.", "The gap in r²SCAN is usually too narrow, unless a real 4f level lies inside it."], "values": {"largest_r_pm_per_V": null, "largest_n3r_pm_per_V": null, "largest_n3r_over_the_permittivity_along_the_field_pm_per_V": null, "largest_electrons_part_pm_per_V": 1.0, "refractive_indices_for_light_polarised": {"at θ = 27° from z and φ = 180° from x": 1.727, "along b": 1.752, "at θ = 63° from z and φ = 0° from x": 1.76}}, "structure": {"cell": {"a": 8.139, "b": 16.001, "c": 3.617, "beta": 101.4}, "sites": [["Ca", "4b", 0, 0.1139, 0], ["Ca", "4b", 0.1275, 0.3184, 0.336], ["Pr", "2a", 0.3548, 0, 0.6662], ["B", "2a", 0.7399, 0, 0.3753], ["B", "4b", 0.3122, 0.1953, 0.7572], ["O", "2a", 0.1744, 0, 0.0841], ["O", "2a", 0.5671, 0, 0.277], ["O", "4b", 0.1587, 0.8308, 0.5583], ["O", "4b", 0.325, 0.4251, 0.4242], ["O", "4b", 0.3237, 0.27, 0.9473], ["O", "4b", 0.4537, 0.1467, 0.7606]], "relaxed_in": "r²SCAN", "starting_structure": "a measured one from the Crystallography Open Database"}, "ground_state": {"method": "r²SCAN", "program": "our DFT code", "energy_above_hull_meV_per_atom": 0, "magnetic_order_without_4f_moments": "none"}, "notes_on_the_results": {"notes": ["No r is given. A polar vibration, at 22i cm⁻¹, is too near zero to tell whether the crystal would distort, since for such a vibration a real frequency under 26 cm⁻¹ can't be told from an imaginary one. That vibration's kinetic energy is 52% O, 24% Ca and 24% Pr."]}, "run_times": {"this_property": ["Our DFT code, r²SCAN DFPT Raman tensors and χ⁽²⁾ with their ground state (18 atoms, 20 k-points, 24-point k-mesh for the field's response in a reduced basis): 8.5 min on 16 vCPUs (AMD EPYC).", "Our DFT code, r²SCAN DFPT Γ-point phonons, permittivity and Born charges with their ground state (18 atoms, 48 k-points): 6.5 min on 16 vCPUs (AMD EPYC).", "Together these used 4.0 vCPU-hours."]}}